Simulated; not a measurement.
{"reaction": "[B(OH)₄]⁻ + H₄SiO₄ ⇌ [B(H₃SiO₄)(OH)₃]⁻ + H₂O", "what": "Exchange of hydroxide, oxide or water for H₄SiO₄, to give B(III) with 1 × silicate, at a net charge of −1", "ligand": {"name": "silicate", "as_a_neutral_molecule": "H₄SiO₄", "SMILES_without_its_movable_protons,_and_with_its_donors_numbered": "[O-:1][Si]([O-:2])([O-:3])[O-:4]"}, "about": "An equilibrium in water at 25 °C and infinite dilution, of the sort that decides what wet etches, cleans and polishes dissolve and keep in solution. A complex here has one central atom, and is given in its lowest form found, with whatever number of bound waters that has. Ions and ligands are crossed to fill series, so many of these species would really precipitate, polymerise or react further, or form too slowly to be seen, and none of that is considered.", "series": ["Exchange of hydroxide, oxide or water for H₄SiO₄, to give M(III) with 1 × silicate, at a net charge of −1", "Exchange of hydroxide, oxide or water for L, with a charge of 0, to give B(III) with 1 × L, at a net charge of −1", "Exchange of hydroxide, oxide or water for H₄SiO₄, to give B(III) with n × silicate, at a net charge of −1", "Exchange of hydroxide, oxide or water for H₄SiO₄, to give B(III) with 1 × silicate, at a net charge of q"], "method": {"solvent": "There are two models of the water, both inside a continuum. The fuller one gives each solute 12 explicit outer waters, beyond any that are bound to its centre. The other has no outer waters. The continuum has no hydrogen bonds, and hydrates small or highly charged ions too weakly, so without outer waters a reaction that neutralises charge is often too favourable by many powers of ten.", "structures": "The learned potential OrbMol-v2, with a cheap continuum and corrections from DFT, searched the number of bound waters, the donors, the protons' places, the shape and the conformation. The lowest forms were then relaxed in B3LYP-D4 by PySCF, in C-PCM water with SMD's radii, with def2-SVP on H to F, def2-TZVP on heavier atoms (less the main groups' f functions), and diffuse functions on N, chalcogens and halogens. They were ranked by their free energy in ωB97M-V, the main method, less 8 kJ/mol for each bound water, which is our estimate of its gain from outer waters. The lowest was given outer waters, as were any close second and any likely form with one or two more bound waters, which may last only among outer ones. The lowest of those was then taken, by that method and the potential's vibrations, or by DFT's own where those were in doubt. It's used in every method. The model with no outer waters uses the form from which that cluster was begun, which needn't be its own lowest. Except under its clusters, a species is described below as it is with no outer waters.", "outer_waters": "The learned potential searched about 250 arrangements of the outer waters on that form, and B3LYP-D4 relaxed the whole of the likeliest cluster in which the solute keeps its protons and ligands. Its vibrations are from one-sided differences of DFT's forces, less the potential's estimate of their anharmonic error. A solute X has the chemical potential of X(H₂O)₁₂, less that of (H₂O)₁₂ at a twelfth of the liquid's concentration. One minimum so stands for the liquid's many arrangements. Bound waters may come off as it relaxes, which leaves more than 12 outer ones, and those further ones are subtracted at water's own chemical potential. The solute's conformation isn't searched again among the waters, so it may keep an inner hydrogen bond that they would really open. A free ligand, or an ion with only water's ligands, usually has the mean of two or three independent searches. Any CCSD(T) value with outer waters is ωB97M-V's, plus what CCSD(T) changes in the reaction without them, in which each proton is for this counted as H₃O⁺ less H₂O. There is none if a species has another form among the waters.", "free_energies": "All methods share the terms for nuclear motion: a rigid rotor with B3LYP-D4's unscaled harmonic vibrations, from differences of its forces, with Grimme's free-rotor entropy for modes under about 100 cm⁻¹. Small imaginary wavenumbers, which waters' nearly free turns often give, count as real. The terms include the spin's multiplicity and the symmetry number, which for a complex and its clusters is that of its donors on the nearest ideal polyhedron, halved if it's chiral and its ligand isn't. A linear complex has the whole molecule's, if that is larger. Other forms, conformers and orbital degeneracy aren't counted. Solutes are at 1 mol/L, and water is the pure liquid.", "energies": "Final energies are single points by PySCF, in the def2-TZVPD basis with density fitting, in SMD's continuum of water at 25 °C, with SMD18's radii for Br and I and at least 2 Å for each metal. Elements past Kr have def2's scalar-relativistic core potentials, and there is no other relativity, no spin–orbit coupling and no counterpoise correction. The second continuum is C-PCM, with 1.2 times the van der Waals radii (1.32 Å for H, and at least 2.4 Å for metals) and no surface tensions. The values in a vacuum are on the same structures. There most ions with two or more negative charges don't bind their last electrons, which only the basis holds in. CCSD(T) is a composite estimate of its basis limit in a vacuum, with ωB97M-V's solvation energy added: Hartree–Fock in quadruple zeta, MP2's correlation extrapolated from triple and quadruple zeta (both by PySCF), and Psi4's DLPNO-CCSD(T) less its local MP2 in triple zeta, with its normal cut-offs, but for a tight one on pairs and looser ones on triples. The bases are jun-cc-pV(n+d)Z for H, B to F and Al to Cl, cc-pwCVnZ for the d block, and aug-cc-pwCVnZ less its highest diffuse shell for the heavier p block, with core potentials from Cu on. The d block's outer cores and the heavier p block's d shells are correlated, and other cores are frozen. On 14 small reactions of ours, the local approximation was 0.014 eV (0.6% of their mean size) from canonical CCSD(T) on average, and at most 0.04 eV (3%), and bound every complex a little too weakly.", "water": "With outer waters, a water molecule's chemical potential is the step from (H₂O)₁₂ to (H₂O)₁₃, by the means of about 16 searches of each. Without them, it's that of one molecule in the continuum, at 55.34 mol/L.", "properties": "Charges, spins and Wiberg's bond orders are of ωB97M-V's orbitals in SMD, in intrinsic atomic orbitals that are built on the free atoms' Hartree–Fock orbitals. The frontier levels are that calculation's too, where the lowest empty one is often a diffuse state, and the dipole is about the centre of mass.", "tests": "Of 464 species that were searched again with twice the starts, 13 came out over 14 kJ/mol lower with outer waters, which is 2.5 powers of ten in a constant, and 13 as much higher. The largest fall was 25 kJ/mol. Of 925 searches of outer waters on ions that had several, 1 ended over 25 kJ/mol above their middle one, or the lower of two. Such a stray is left out, but wouldn't be noticed in a complex with a ligand, which nearly always has only one. In 189 reactions with no outer waters, ωB97M-V/def2-QZVPPD was 2.9 kJ/mol from the main method on average (4.2% of their free energies' mean size). In 189 reactions with no outer waters, ωB97M-V by Psi4 was 0.9 kJ/mol from the main method on average (1.3% of their free energies' mean size).", "runs": "The runs below include those on rival forms, whose warnings needn't apply to the forms that are used."}, "results": [{"model": "with 12 outer waters", "equation": "[B(OH)₄]⁻ + H₄SiO₄ ⇌ [B(H₃SiO₄)(OH)₃]⁻ + H₂O", "known_error": "We found too few measured constants of this sort to check it. As a rough guide, this is the check of our binding constants. Against 553 binding constants that were measured, or follow from measured constants, ωB97M-V's values with 12 outer waters were 2.5 powers of ten off on average (50% of their mean size), with a mean error of +1.8.", "scatter": "Independent searches of one solute's outer waters scatter by about 6 kJ/mol, which here is a standard deviation of about 1.3 in the value.", "log₁₀ K of exchange": {"ωB97M-V": 1.2, "PBE0-D3(BJ)": 1.1, "r²SCAN-D4": 0.3, "CCSD(T)": 1.3}, "agreement": "The 4 methods agree in sign, and span 1.0, or 83% of ωB97M-V's value. They share the structures and the model of the water, whose errors aren't in that spread."}, {"model": "with no outer waters", "equation": "[B(OH)₄]⁻ + H₄SiO₄ ⇌ [B(H₃SiO₄)(OH)₃]⁻ + H₂O", "known_error": "We found too few measured constants of this sort to check it. As a rough guide, this is the check of our binding constants. Against 553 binding constants that were measured, or follow from measured constants, ωB97M-V's values with no outer waters were 9.3 powers of ten off on average (185% of their mean size), with a mean error of +9.3.", "log₁₀ K of exchange": {"ωB97M-V": 2.1, "PBE0-D3(BJ)": 2.1, "r²SCAN-D4": 2.4, "LC-ωPBE-D3(BJ)": 2.0, "CCSD(T)": 2.2}, "agreement": "The 5 methods agree in sign, and span 0.4, or 19% of ωB97M-V's value. They share the structures and the model of the water, whose errors aren't in that spread.", "in_another_continuum": {"ωB97M-V in C-PCM": 3.4}}], "free_energy's_parts_kJ_per_mol": {"ωB97M-V energy in a vacuum": -73.6, "ωB97M-V SMD solvation": 41.7, "B3LYP-D4 nuclear motion, with spin and symmetry": 19.8, "total with no outer waters": -12.1, "ωB97M-V change to the model with outer waters": 5.2, "total with 12 outer waters": -6.9}, "species": [{"species": "[B(OH)₄]⁻", "spin": "singlet", "coordination_number": 4, "shape": "tetrahedral", "bonds_to_the_centre": [{"donor": "OH", "B3LYP-D4_lengths_Å": [1.48, 1.48, 1.48, 1.48], "ωB97M-V_bond_orders": [0.77, 0.77, 0.77, 0.77]}], "ωB97M-V_charges_e": {"B": 0.91, "OH, on average": -0.48}, "most_positive_proton": {"on": "O", "ωB97M-V_charge_e": 0.384, "B3LYP-D4_bond_length_Å": 0.967}, "ωB97M-V_levels_eV": {"highest filled": -10.084, "lowest empty": 0.796}, "ωB97M-V_dipole_D": 0.01, "ωB97M-V_SMD_solvation_energy_kJ_per_mol": -315.7, "CCSD_T1_diagnostic": 0.0123, "B3LYP-D4_zero_point_energy_kJ_per_mol": 156.0, "B3LYP-D4_symmetric_stretch_of_the_bonds_to_the_centre_cm⁻¹": 734, "symmetry_number": 12, "searched": {"relaxations by the learned potential": 264, "constitutions ranked by DFT": 6, "forms that DFT began to relax": 6}, "other_forms": [{"form": "[BO(OH)₂]⁻", "spin": "singlet", "shape": "trigonal planar", "donors": {"O": 1, "OH": 2}, "free_energy_above_it_with_no_outer_waters_kJ_per_mol": {"ωB97M-V": 9.2, "PBE0-D3(BJ)": 8.3, "r²SCAN-D4": 9.7, "LC-ωPBE-D3(BJ)": 10.6}}], "its_clusters_with_outer_waters": [{"hydrogen_bonds_given_to_the_outer_waters": 3, "hydrogen_bonds_taken_from_them": 6, "ωB97M-V_charge_on_them_e": -0.33, "B3LYP-D4_bonds_to_the_centre_Å": {"OH": [1.469, 1.471, 1.481, 1.496]}, "ωB97M-V_chemical_potential_less_that_with_no_outer_waters_kJ_per_mol": -11.4}, {"hydrogen_bonds_given_to_the_outer_waters": 3, "hydrogen_bonds_taken_from_them": 7, "ωB97M-V_charge_on_them_e": -0.38, "B3LYP-D4_bonds_to_the_centre_Å": {"OH": [1.473, 1.48, 1.481, 1.485]}, "ωB97M-V_chemical_potential_less_that_with_no_outer_waters_kJ_per_mol": -9.9}, {"hydrogen_bonds_given_to_the_outer_waters": 4, "hydrogen_bonds_taken_from_them": 7, "ωB97M-V_charge_on_them_e": -0.36, "B3LYP-D4_bonds_to_the_centre_Å": {"OH": [1.469, 1.482, 1.483, 1.484]}, "ωB97M-V_chemical_potential_less_that_with_no_outer_waters_kJ_per_mol": -12.1}]}, {"species": "H₄SiO₄", "spin": "singlet", "the_ligands'_movable_protons_are_on": {"O": 4}, "most_positive_proton": {"on": "O", "ωB97M-V_charge_e": 0.428, "B3LYP-D4_bond_length_Å": 0.969}, "ωB97M-V_most_negative_donor's_charge_e": -0.92, "ωB97M-V_levels_eV": {"highest filled": -11.719, "lowest empty": 0.585}, "ωB97M-V_dipole_D": 0.04, "ωB97M-V_SMD_solvation_energy_kJ_per_mol": -61.8, "CCSD_T1_diagnostic": 0.011, "B3LYP-D4_zero_point_energy_kJ_per_mol": 146.7, "symmetry_number": 2, "searched": {"relaxations by the learned potential": 176, "constitutions ranked by DFT": 1, "forms that DFT began to relax": 5}, "its_clusters_with_outer_waters": [{"hydrogen_bonds_given_to_the_outer_waters": 4, "hydrogen_bonds_taken_from_them": 5, "ωB97M-V_charge_on_them_e": 0.13, "ωB97M-V_chemical_potential_less_that_with_no_outer_waters_kJ_per_mol": 3.9}, {"hydrogen_bonds_given_to_the_outer_waters": 4, "hydrogen_bonds_taken_from_them": 5, "ωB97M-V_charge_on_them_e": 0.13, "ωB97M-V_chemical_potential_less_that_with_no_outer_waters_kJ_per_mol": 3.7}, {"hydrogen_bonds_given_to_the_outer_waters": 4, "hydrogen_bonds_taken_from_them": 5, "ωB97M-V_charge_on_them_e": 0.12, "ωB97M-V_chemical_potential_less_that_with_no_outer_waters_kJ_per_mol": 6.5}]}, {"species": "[B(H₃SiO₄)(OH)₃]⁻", "spin": "singlet", "coordination_number": 4, "shape": "tetrahedral", "bonds_to_the_centre": [{"donor": "O of H₃SiO₄", "B3LYP-D4_lengths_Å": [1.488], "ωB97M-V_bond_orders": [0.73]}, {"donor": "OH", "B3LYP-D4_lengths_Å": [1.467, 1.471, 1.498], "ωB97M-V_bond_orders": [0.81, 0.79, 0.73]}], "ωB97M-V_charges_e": {"B": 0.88, "H₃SiO₄": -0.55, "OH, on average": -0.44}, "the_ligands'_movable_protons_are_on": {"O": 3}, "most_positive_proton": {"on": "O", "ωB97M-V_charge_e": 0.419, "B3LYP-D4_bond_length_Å": 0.968}, "ωB97M-V_levels_eV": {"highest filled": -10.129, "lowest empty": 0.655}, "ωB97M-V_dipole_D": 3.79, "ωB97M-V_SMD_solvation_energy_kJ_per_mol": -305.0, "CCSD_T1_diagnostic": 0.012, "B3LYP-D4_zero_point_energy_kJ_per_mol": 247.9, "symmetry_number": 3, "searched": {"relaxations by the learned potential": 220, "constitutions ranked by DFT": 11, "forms that DFT began to relax": 9}, "other_forms": [{"form": "[B(H₂SiO₄)(OH)₂]⁻", "spin": "singlet", "shape": "trigonal planar", "donors": {"O of H₂SiO₄": 1, "OH": 2}, "the_ligands'_movable_protons_are_on": {"O": 2}, "free_energy_above_it_with_no_outer_waters_kJ_per_mol": {"ωB97M-V": 4.1, "PBE0-D3(BJ)": 1.3, "r²SCAN-D4": 2.7, "LC-ωPBE-D3(BJ)": 5.3}}, {"form": "[BO(H₃SiO₄)(OH)]⁻", "spin": "singlet", "shape": "trigonal planar", "donors": {"O of H₃SiO₄": 1, "OH": 1, "O": 1}, "the_ligands'_movable_protons_are_on": {"O": 3}, "free_energy_above_it_with_no_outer_waters_kJ_per_mol": {"ωB97M-V": 12.5, "PBE0-D3(BJ)": 8.5, "r²SCAN-D4": 9.7, "LC-ωPBE-D3(BJ)": 12.7}}], "B3LYP-D4_harmonic_wavenumbers_cm⁻¹": "45 54 105 176 194 246 254 273 289 301 326 352 374 409 420 469 507 540 675 722 768 795 840 868 883 892 929 939 985 1006 1092 1125 1152 3333 3813 3817 3821 3823 3828", "B3LYP-D4_atoms_Å": "B 0.000 0.000 0.000; O 1.293 -0.593 0.436; Si 2.764 0.006 0.150; O 3.914 -1.166 0.101; O 3.354 0.943 1.368; O 2.705 0.848 -1.264; O -1.013 -1.037 0.231; O 0.048 0.394 -1.445; O -0.206 1.232 0.778; H 3.831 -1.845 -0.585; H 2.810 1.696 1.642; H -1.891 -0.710 -0.007; H 1.772 0.834 -1.601; H -0.073 -0.387 -2.004; H -0.963 1.728 0.438", "its_clusters_with_outer_waters": [{"hydrogen_bonds_given_to_the_outer_waters": 5, "hydrogen_bonds_taken_from_them": 6, "ωB97M-V_charge_on_them_e": -0.14, "B3LYP-D4_bonds_to_the_centre_Å": {"O of H₃SiO₄": [1.476], "OH": [1.47, 1.48, 1.491]}, "ωB97M-V_chemical_potential_less_that_with_no_outer_waters_kJ_per_mol": -10.3}], "the_first_cluster's_B3LYP-D4_atoms_Å": "B 0.000 0.000 0.000; O 1.246 0.007 0.791; Si 2.594 0.857 0.548; O 3.760 -0.053 -0.179; O 3.279 1.344 1.950; O 2.257 2.194 -0.363; O -0.541 -1.372 0.123; O 0.272 0.362 -1.421; O -0.902 1.019 0.557; H 3.428 -0.565 -0.964; H 2.659 1.749 2.623; H -1.455 -1.457 -0.225; H 1.539 2.009 -1.000; H 0.887 -0.271 -1.835; H -1.772 1.048 0.116; O 1.248 -3.250 -0.645; H 0.552 -2.608 -0.346; H 1.792 -3.431 0.158; O -3.266 -1.652 -0.534; H -3.436 -0.695 -0.674; H -3.503 -1.819 0.408; O -3.703 -2.176 2.183; H -4.244 -1.500 2.618; H -2.774 -1.998 2.486; O -3.344 1.089 -0.952; H -2.841 1.239 -1.794; H -4.074 1.725 -0.950; O 1.566 2.358 3.718; H 1.832 2.124 4.621; H 0.698 1.897 3.575; O 4.905 -2.014 1.433; H 4.550 -1.352 0.798; H 5.006 -1.488 2.259; O 4.929 -0.194 3.545; H 5.777 0.265 3.641; H 4.376 0.405 2.989; O 2.782 -3.710 1.619; H 3.139 -4.610 1.656; H 3.579 -3.118 1.583; O 2.484 -1.404 -2.125; H 2.088 -2.180 -1.635; H 2.869 -1.760 -2.940; O -0.783 1.073 3.193; H -1.563 1.523 3.550; H -0.885 1.102 2.193; O -1.650 1.220 -3.055; H -0.897 0.910 -2.475; H -1.399 2.109 -3.346; O -1.068 -1.734 2.781; H -0.984 -0.813 3.106; H -0.812 -1.657 1.825"}], "run_times": ["a search by a learned potential (OrbMol-v2, with a cheap continuum), with single points by B3LYP-D4 in C-PCM water in PySCF, 3 runs (3 to 9 atoms): 18 to 63 s each on 8 vCPUs (AMD EPYC).", "relaxation of the likeliest forms by B3LYP-D4 in C-PCM water, in PySCF, 3 runs (3 to 9 atoms): 17 to 154 s each on 4 vCPUs (AMD EPYC).", "a search by a learned potential (OrbMol-v2, with a cheap continuum), with single points and forces by B3LYP-D4 in C-PCM water in PySCF (9 atoms): 67 s on 8 vCPUs (AMD EPYC).", "vibrations by B3LYP-D4 in C-PCM water, in PySCF, 6 runs (3 to 12 atoms): 5 to 245 s each on 4 vCPUs (AMD EPYC).", "def2-TZVPD single points in PySCF, in four functionals in SMD water, and in ωB97M-V also in C-PCM and a vacuum, 13 runs (3 to 15 atoms): 11 to 338 s each on 4 vCPUs (AMD EPYC).", "a search of outer waters by a learned potential (OrbMol-v2, with a cheap continuum), 7 runs (45 to 51 atoms): 722 to 992 s each on 32 vCPUs (AMD EPYC).", "relaxation with outer waters by B3LYP-D4 in C-PCM water, in PySCF, 7 runs (45 to 51 atoms): 331 to 584 s each on 16 vCPUs (AMD EPYC, Intel Xeon).", "vibrations with outer waters by B3LYP-D4 in C-PCM water, in PySCF, 8 runs (45 to 51 atoms): 1,294 to 1,798 s each on 32 vCPUs (AMD EPYC, Intel Xeon).", "def2-TZVPD single points in PySCF, in three functionals in SMD water, 7 runs (45 to 51 atoms): 496 to 1,176 s each on 16 vCPUs (AMD EPYC, Intel Xeon).", "a search by a learned potential (OrbMol-v2, with a cheap continuum), with single points and forces by B3LYP-D4 in C-PCM water in PySCF (15 atoms): 197 s on 16 vCPUs (AMD EPYC).", "relaxation of the likeliest forms by B3LYP-D4 in C-PCM water, in PySCF (15 atoms): 405 s on 8 vCPUs (AMD EPYC).", "vibrations by B3LYP-D4 in C-PCM water, in PySCF (15 atoms): 197 s on 16 vCPUs (Intel Xeon)."]}